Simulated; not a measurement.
{"formula": "CoNi2", "space_group": "C2/m", "property": "magnetic ground state among collinear orders", "method": {"name": "r²SCAN", "program": "dft", "known_error": "On metals of V to Ni other than oxides and halides in our tests, it told rightly whether a magnet has a net moment or is an antiferromagnet in 82 of 96, made strong magnets' net moments 14% too large on average, and gave moments to 13 of 22 that have no magnetic order. Its competing phases and elements may have used any of our builds. Put on one zero, their energies agreed within 0.13 meV per atom in nine of ten, but about one magnetic run in fifty ended in another state."}, "notes": ["The moments are spins alone, and a site's is that within a sphere whose radius is about 0.4 of its atom's shortest bond.", "A label such as Ni1 counts that element's sites, in the structure's order.", "Moments that are too large can reverse the polarisation's sign, as they do in iron.", "r²SCAN puts the magnetic metals Cr, Fe and Co too low in energy beside many of their compounds, so one that has been made can seem unstable, most of all where that element is among its competing phases.", "In our tests r²SCAN made most magnetic metals' net moments too large, a few by over half. A weak moment can be several times too large, and even a large one may not be real."], "caution": "Some of these results are doubtful; see the notes after them.", "structure": {"cell": {"a": 4.246, "b": 7.381, "c": 4.279, "beta": 109.05}, "sites": [["Co", "4g", 0, 0.3322, 0], ["Ni", "2a", 0, 0, 0], ["Ni", "2d", 0, 0.5, 0.5], ["Ni", "4h", 0, 0.168, 0.5]], "relaxed_in": "r²SCAN", "starting_structure": "a calculated one from the Alexandria database"}, "values": {"magnetic_order": "ferromagnetic", "kind_of_order_is_decided_in_this_method": true, "net_moment_μB_per_formula_unit": 3.27, "magnetisation_T": 1.2, "site_moments_μB": {"Co": 1.96, "Ni1": 0.79, "Ni2": 0.79, "Ni3": 0.79}, "spin_polarisation_at_fermi_level_percent": -73, "list_of_orders": [{"order": "parallel spins", "energy_meV_per_magnetic_atom": 0}, {"order": "spins opposed in none of the Ni3–Ni3 pairs at 2.44 Å, none of the Co–Co pairs at 2.45 Å, half of the Co–Ni3 pairs at 2.47 Å and half of the Co–Ni2 pairs at 3.48 Å (0.6 μB on Ni)", "energy_meV_per_magnetic_atom": 91}, {"order": "spins opposed in none of the Ni3–Ni3 pairs at 2.44 Å, all of the Co–Co pairs at 2.45 Å, half of the Co–Ni3 pairs at 2.47 Å and half of the Co–Ni2 pairs at 3.48 Å", "energy_meV_per_magnetic_atom": 123}]}, "ground_state": {"method": "r²SCAN", "program": "dft", "energy_above_hull_meV_per_atom": 28}, "notes_on_the_results": {"notes": ["By their coarse meshes of k-points, the list's energies can be several meV off.", "The polarisation is averaged over about 0.1 eV, and is negative since it favours the minority spin.", "Another structure of this formula, one from Alexandria in space group Immm, lies 23 meV per atom below the crystal.", "This is the lowest state found from 33 collinear starts. The list's distances and energies, per Co or Ni atom, are from rougher runs with fewer k-points, on the structure relaxed from parallel spins. With the two compared states relaxed and with the full k-points, the best other state lies 86 meV per Co or Ni atom higher. The list leaves out further states, from +138 up."]}}